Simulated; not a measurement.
{"formula": "SrPdSn2Ge", "space_group": "I4mm", "property": "optical response and colour of a metal", "method": {"name": "r²SCAN", "program": "dft", "known_error": "In our tests on 21 metals, its reflectance near 633 nm missed the measured one by 4 percentage points in the median, but by 19 to 28 in copper, TiN and AuAl₂, and in an earlier test by 38 in VN."}, "notes": ["The spectrum is that of independent particles, without local fields or spin–orbit coupling. The free electrons' damping isn't calculated, but taken as 0.1 eV. The transitions between bands are smeared by 0.1 eV, and their lifetimes, which would smooth peaks and dips, are left out.", "A reflectance is a flat surface's at normal incidence, and the colour is that of its mirror reflection in daylight. They and ε are means over polarisations. The film is free-standing and has that mean ε, and the sunlight is AM1.5G. The sphere is far smaller than the wavelength, and a value for a range is a mean over photon energy.", "The lowest plasmon is taken as the first energy at which ε₁ rises through zero with an ε₂ under 2, or under 5 if that zero is sharp. The strongest peak of energy loss can lie far higher. Over 8 eV ε₁ often grazes zero, so the plasmon can be many eV wide, and another zero could have counted. Its energy hasn't been tested against measurement."], "structure": {"cell": {"a": 4.694, "c": 11.005}, "sites": [["Sr", "2a", 0, 0, 0], ["Pd", "2a", 0, 0, 0.3633], ["Sn", "4b", 0, 0.5, 0.2445], ["Ge", "2a", 0, 0, 0.586]], "relaxed_in": "r²SCAN", "starting_structure": "a calculated one from the Open Quantum Materials Database"}, "values": {"unscreened_plasma_energy_of_free_electrons_eV": 4.24, "least_unscreened_plasma_energy_over_polarisations_eV": 3.69, "polarisation_of_plasmon_and_onset": "across c", "lowest_plasmon_eV": 12.66, "interband_onset_eV": null, "reflectance_percent": {"450 nm": 60, "550 nm": 57, "633 nm": 54, "650 nm": 54}, "permittivity_at_633_nm": {"ε1": 4.1, "ε2": 23}, "interband_ε2": {"0.5 eV": 72, "0.75 eV": 48, "1 eV": 35, "1.25 eV": 17, "1.5 eV": 15, "2 eV": 23, "3 eV": 15, "5 eV": 5.3}, "colour_CIELAB": {"L*": 80, "a*": -1, "b*": -3, "C*": 3}, "sunlight_absorbed_by_an_opaque_piece_percent": 40, "daylight_through_a_10_nm_film_percent": 19, "width_of_hyperbolic_range_eV": 0.0, "absorption_of_a_small_sphere_in_water_um2_per_um3": {"400 to 700 nm": 13, "700 to 1350 nm": 5.7}, "mean_interband_ε2_from_800_to_2500_nm": 35}, "ground_state": {"method": "r²SCAN", "program": "dft", "energy_above_hull_meV_per_atom": 0, "magnetic_order": "none"}, "notes_on_the_results": {"notes": ["The free electrons' plasma energy is 4.24 eV (4.5 across c and 3.7 along c). The plasmon is given for light polarised across c, where the crystal conducts best. That polarisation's ε₁ first rises through zero at 1.84 eV, but with an ε₂ of 19 that is too damped to count as a plasmon. The lowest zero that is sharp, or has little loss, is the plasmon at 12.66 eV.", "Up to 8 eV, the mean ε₂ of the transitions between bands has a local peak of 24 at 2.1 eV. For light polarised across c, the ε₂ of the transitions between bands is already over 1 at 0.3 eV, the lowest energy that is looked at, so no onset is given. A clear window, in which it stays under 1 just above the plasmon, is looked for only where the plasmon lies under 5 eV.", "At 633 nm, depending on the polarisation, it reflects 53% across c and 56% along c, a contrast of 3 points.", "The absorption of a small sphere of it in water has no strong, clear peak between 0.5 and 5 eV, but rises to 98 μm² per μm³ by 5 eV. The sphere's plasmon needs ε₁ near −3.5 and a small ε₂.", "From 1.02 eV to 1.83 eV, ε₁ is negative for one polarisation and positive for another, and that is the widest of several such stretches. But to count as hyperbolic it has to be larger in size than ε₂ in both, and no such range is 0.05 eV wide. Within that stretch it comes nearest at 1.34 eV, where ε is −15 + 17i across c and 9.9 + 12i along c."]}, "run_times": {"this_property": ["r²SCAN single point with independent-particle optics (5 atoms, 512 k-points, 81 bands, k·p interpolation between the k-points): 65 s on 4 vCPUs (AMD EPYC)."]}}